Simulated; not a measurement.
{"formula": "CaIrSi", "space_group": "P4/nmm", "property": "orbital make-up of the electronic states", "method": {"name": "r²SCAN, with Löwdin's projections of the states", "program": "our DFT code", "known_error": "In our tests on 61 crystals, our DFT code and VASP agreed within 0.05 eV on a centre and 1 point on a share nine times in ten, but another choice of orbitals often changes a share by 10 to 60% of itself, and typically moves a centre by 0.1 eV, or by 0.3 for an early metal's d and 0.7 for a metal's p."}, "notes": ["Our DFT code projects the states on free atoms' orbitals, made orthogonal by Löwdin's method, and our own script averages over energy, so counts and shares are approximate.", "A shell's centre is the mean energy of the middle 80% of its filled states, over all its element's atoms, and its marks are the means around their 10% and 90% points. Its count includes its share of the bonds, so a formally empty shell has one too.", "Energies are from the Fermi level, and states are counted down to −12 eV, or −17 for Si 3p. A shell may have gaps between its marks, so its centre is a mean and needn't be a level. Weight in a distant band can pull a mark far out, and the centre too.", "Densities of states are of both spins, and are converged to about 5%, except beside narrow peaks and in dips. Those at the Fermi level are averaged over about 0.1 eV, so beside a steep edge they take in its tail.", "The rest of the states lies in shells that aren't named, such as most elements' outer s, or in no orbital, as between the atoms. Most metals' empty p shells aren't projected on, so their neighbours' counts and shares take in part of that weight.", "The empty d shell of Ca is projected on for the shares, and not for the counts.", "The d shell of Ca is wide enough to take in part of the neighbours' states, so its weight at the Fermi level can be too high.", "These states are calculated without spin–orbit coupling, which would split Ir 5d."], "structure": {"origin_choice": 2, "cell": {"a": 4.11, "c": 6.986}, "sites": [["Ca", "2c", 0.25, 0.25, 0.3305], ["Ir", "2a", 0.75, 0.25, 0], ["Si", "2c", 0.25, 0.25, 0.8161]], "relaxed_in": "r²SCAN", "starting_structure": "a calculated one from the Alexandria database"}, "values": {"filled_shells": {"Ir 5d": {"electrons_per_atom": 8.2, "centre_eV": -3.63, "lower_mark_eV": -6.2, "upper_mark_eV": -1.7}, "Si 3p": {"electrons_per_atom": 3.3, "centre_eV": -3.7, "lower_mark_eV": -6.1, "upper_mark_eV": -0.9}}, "states_at_the_fermi_level_per_eV_per_atom": 0.47, "mean_states_per_eV_per_atom_in_ranges_from_the_fermi_level": {"−1.5 to 0 eV": 0.34, "−0.3 to 0 eV": 0.45, "0 to 0.3 eV": 0.47, "0 to 1.5 eV": 0.56}, "shares_at_the_fermi_level_percent": {"Ca 3d": 39, "Si 3p": 22, "Ir 5d": 19, "the rest": 21}, "states_at_the_fermi_level_per_eV_per_atom_of_its_element": {"Ca 3d": 0.55, "Ir 5d": 0.26, "Si 3p": 0.31}}, "ground_state": {"method": "r²SCAN", "program": "our DFT code", "energy_above_hull_meV_per_atom": 34, "magnetic_order": "none"}, "notes_on_the_results": {"notes": ["Within 1.5 eV of the Fermi level the density of states, per eV and atom and averaged over about 0.1 eV, is highest (0.87) at +1.15 eV. Within 1.5 eV of the Fermi level it is lowest (0.21) at −0.90 eV."]}, "run_times": {"this_property": ["Our DFT code, r²SCAN single point with density of states, 2 runs (6 atoms, 405 k-points, 2,560-point k-mesh for the density of states): 23 to 27 s each on 4 vCPUs (AMD EPYC).", "Of these, the runs added for the analysis of the shells (methods run: r²SCAN) used 1.8 vCPU-minutes.", "Of these, the runs added for the analysis of the Fermi level (methods run: r²SCAN) used 92 vCPU-seconds.", "A calculation may also rest on runs that weren't added for it."]}}